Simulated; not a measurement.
{"formula": "Cs2RbYF6", "space_group": "P-1", "property": "band gap", "method": {"name": "HSE06, without phonons or spin–orbit coupling, but for the values that name the coupling", "program": "dft"}, "notes": ["Coordinates of k are in the reciprocal axes of the conventional cell."], "values": {"band_gap_eV": 8.45, "gap_type": "indirect", "valence_top_at": "zone-boundary point k = (0, 0, 0.5)", "conduction_bottom_at": "Γ", "least_direct_gap_eV": 8.61, "least_direct_gap_at": "Γ", "band_gap_with_spin_orbit_eV": 8.44}, "structure": {"cell": {"a": 6.73, "b": 6.765, "c": 6.784, "alpha": 119.05, "beta": 89.96, "gamma": 119.77}, "sites": [["Cs", "2i", 0.2462, 0.4987, 0.7419], ["Rb", "1a", 0, 0, 0], ["Y", "1f", 0.5, 0, 0.5], ["F", "2i", 0.227, 1.008, 0.3394], ["F", "2i", 0.2543, 0.5556, 0.3082], ["F", "2i", 0.3551, 0.0397, 0.7935]], "relaxed_in": "r²SCAN", "starting_structure": "a calculated one from the Alexandria database"}, "ground_state": {"method": "r²SCAN", "program": "dft", "energy_above_hull_meV_per_atom": 0, "band_gap_eV": 7.24, "magnetic_order": "none"}, "notes_on_the_results": {"notes": ["The gap with spin–orbit coupling is HSE06's, less the 0.01 eV that the coupling takes from the gap in r²SCAN on this structure."], "on_the_method": {"known_error": "In our tests on 19 halides to which it gave over 6 eV, HSE06 was 2 eV narrower than the measured gap on average."}}, "run_times": {"this_property": ["HSE06 single point with band energies (10 atoms, 3×3×3 k-mesh, bands at 8 k-points): 16 s on 16 vCPUs (Intel Xeon).", "r²SCAN+SOC single point with band energies (10 atoms, 48 k-points, with a search for the band edges over many further k-points): 12 s on 16 vCPUs (AMD EPYC).", "Together these used 7.5 vCPU-minutes.", "Of these, the runs added for a study of the band edges with spin–orbit coupling (methods run: r²SCAN+SOC) used 3.2 vCPU-minutes.", "A calculation may also rest on runs that weren't added for it."]}}